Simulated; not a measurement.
{"material": "amorphous SiO₂/largely crystalline HfO₂ with an oxide layer of 75% In and 25% Ta", "family": "dipole layers between amorphous silica and largely crystalline hafnia", "design": {"dopant": "Ta", "codopant": "In", "share": 75}, "added_cations_1e14_per_cm2": {"In": 5.44, "Ta": 1.81}, "method": "Learned potentials made this structure. NEP89 quenched the two films, and PET-MAD relaxed them, and then, with every mass set to 25 u, melted the middle of the stack at 5000 K, held it at 3200 K for 4.5 ps, cooled it to 1400 K in 9 ps and then to 100 K, and relaxed it. r²SCAN at 500 eV (PAW, Γ point, dipole correction) then relaxed it for up to 12 steps, towards 0.12 eV/Å. Atoms tagged 0 stayed where the potentials put them, and those tagged 2 moved as one body. The undoped stacks' and crystalline oxides' values were calculated beforehand in the DFT code, with the same PAW files. A threshold shift is the vacuum step of a blank, which is the same stack with a layer of HfO₂, less this stack's.", "check_against_measurements": "This method missed its check: for six elements, differences between mean shifts were 0.32 V off, where 0.25 was allowed and predicting no change gives 0.44. That supports a large change's direction, and not its size. The other quantities are unchecked. No measured shift was compared for In.", "limits": "There is no silicon channel, gate metal or fixed charge, and the layer was put at the interface by hand. The potentials have no explicit long-range electrostatics. PET-MAD's energies favour large dipoles more than r²SCAN's do, so it probably exaggerates differences between layers. The slab's free faces can set its gap. The melt's height is fixed by an assumed volume for each oxide, which the added thickness mostly repeats.", "note": "This is one small glass. Its step scatters from glass to glass by 0.6 to 1.2 V, depending on the layer, so only the mean of many is a prediction. A state's shares are as the DFT code divides it among the atoms, and another division would give other shares.", "zero_of_the_shifts": "The blank only adds HfO₂ to HfO₂, which should shift nothing, yet its vacuum step lies 0.26 ± 0.05 V from that of the stack with no layer, for an unknown cause. So the zero of these shifts is unsure by about that much, and those from the blank were mostly more negative than the measured ones. This layer's mean shift is negative from the blank and positive from the stack with no layer, so the calculation doesn't show which way it moves a threshold.", "threshold_shift_of_all_cells_V": {"mean": -0.159, "standard_error": 0.066, "cells": 127, "mean_from_the_stack_with_no_layer": 0.106}, "r2SCAN": {"vacuum_step_hafnia_less_silica_eV": -2.183, "slab_gap_eV": 3.128, "highest_filled_state_shares": {"Si": 0.0, "O": 0.94, "Hf": 0.03, "In": 0.03, "Ta": 0.0}, "lowest_empty_state_shares": {"Si": 0.0, "O": 0.54, "Hf": 0.06, "In": 0.37, "Ta": 0.03}, "threshold_shift_V": 0.639, "largest_force_left_eV_per_angstrom": 0.042, "dopants": {"In": {"effective_coordination_number": 4.88, "oxygen_bond_angstrom": 2.137, "share_of_its_oxygens_on_Si": 0.1, "share_of_its_oxygens_on_Hf": 0.67}, "Ta": {"effective_coordination_number": 4.79, "oxygen_bond_angstrom": 1.925, "share_of_its_oxygens_on_Si": 0.1, "share_of_its_oxygens_on_Hf": 0.6}}, "Si_O_Si_bridges": 46, "oxygens_on_one_Si": 4, "O_O_bonds": 0}, "structure_from_the_learned_potentials": {"cell_angstrom": [10.5, 10.5, 29.0], "elements": "Si O Si Si Si O O O O Si O O Si O O O O O Si O O Si O O Si Si O Si O Si O O O O Si O O Si O Si O O O Si Si O Si Si Si O Si O O O Si O O O O O O O O Si O O O O O Si O O Hf O Hf O O O O O O Hf O O O Hf Hf O Hf O O Hf Hf Hf O O Hf O Hf O O Hf Hf Hf O Hf O O O Hf O O Hf Hf Hf O O O O O O Hf O O Hf O O O O O O O O O O Hf O O Hf Hf O O O O O O O O O In Ta O O O O O In In In Ta O In In O O O", "tags": "0000100111000100000111001101100111011011100001101100001110011011110010002212121222122121222221112111211221222211221221211221112222211111121111111111111111111111111111", "positions_angstrom": [[8.664, 9.329, 6.139], [10.185, 8.838, 6.078], [7.684, 6.596, 5.992], [7.259, 2.282, 8.418], [8.909, 8.555, 11.066], [2.057, 10.131, 6.06], [5.978, 1.662, 7.625], [0.024, 5.868, 12.115], [4.409, 7.666, 11.872], [2.82, 2.37, 8.996], [9.453, 3.037, 5.146], [3.985, 9.291, 7.536], [4.941, 5.082, 6.166], [10.3, 0.271, 9.354], [10.035, 4.465, 7.395], [1.264, 8.725, 8.124], [8.048, 9.364, 7.659], [1.68, 3.224, 8.192], [7.469, 8.053, 8.459], [2.548, 1.763, 10.464], [3.545, 7.365, 9.41], [2.384, 0.464, 11.411], [6.226, 5.941, 5.649], [8.746, 0.332, 5.529], [5.239, 4.425, 9.129], [3.902, 6.558, 10.786], [8.416, 2.32, 7.303], [9.182, 0.887, 10.407], [4.126, 3.268, 9.227], [5.539, 1.998, 6.079], [4.389, 0.881, 5.808], [8.223, 5.467, 13.432], [10.302, 8.285, 10.267], [7.867, 1.431, 9.643], [3.386, 0.126, 6.85], [2.584, 5.804, 11.328], [0.554, 4.965, 9.824], [2.026, 5.938, 6.013], [8.748, 10.141, 11.349], [4.821, 9.274, 11.764], [6.71, 3.709, 9.029], [6.88, 1.986, 5.156], [7.811, 8.13, 5.391], [4.512, 8.522, 8.837], [0.859, 4.606, 8.309], [9.761, 2.066, 11.359], [0.415, 2.347, 12.488], [1.22, 8.806, 6.503], [1.146, 5.069, 11.326], [5.05, 5.443, 10.391], [9.922, 4.499, 5.766], [8.8, 5.603, 5.37], [1.813, 5.718, 7.614], [5.887, 7.891, 8.318], [9.504, 6.49, 13.168], [1.305, 3.61, 11.987], [6.026, 9.622, 12.773], [4.932, 5.23, 7.769], [3.539, 5.602, 5.547], [1.923, 9.732, 10.467], [1.328, 0.983, 12.53], [0.9, 5.006, 5.249], [4.938, 9.489, 10.123], [0.695, 9.387, 9.489], [7.777, 8.042, 10.03], [8.836, 7.794, 12.466], [4.967, 3.49, 5.855], [1.839, 7.519, 5.76], [10.269, 6.776, 14.517], [8.409, 1.913, 5.732], [7.998, 6.759, 7.607], [3.024, 1.074, 8.093], [6.243, 5.249, 22.329], [7.355, 3.499, 22.038], [4.786, 0.003, 19.669], [10.076, 10.496, 21.841], [3.114, 3.878, 18.833], [7.686, 1.75, 23.852], [2.532, 2.3, 16.6], [4.877, 1.746, 23.804], [10.075, 3.492, 21.836], [3.579, 10.496, 23.427], [8.669, 5.337, 20.058], [2.107, 10.495, 22.035], [7.356, 0.001, 22.039], [2.027, 8.884, 18.207], [0.991, 1.746, 22.318], [5.774, 5.23, 20.002], [0.993, 8.746, 22.32], [2.435, 8.747, 23.85], [2.434, 1.749, 23.843], [8.831, 3.496, 23.425], [0.993, 5.245, 22.319], [9.778, 3.575, 19.677], [8.763, 1.784, 19.696], [4.561, 1.182, 15.112], [6.244, 8.75, 22.327], [8.453, 8.759, 15.911], [10.074, 6.814, 19.715], [0.741, 5.216, 20.227], [4.827, 10.499, 21.844], [4.571, 7.208, 19.73], [0.537, 2.649, 15.866], [8.83, 10.498, 23.427], [7.688, 5.247, 23.854], [2.155, 1.882, 18.671], [10.129, 1.747, 23.797], [4.877, 5.248, 23.803], [2.105, 6.996, 22.036], [6.241, 1.749, 22.328], [0.898, 0.557, 15.515], [3.586, 1.692, 20.031], [3.58, 6.995, 23.428], [3.577, 3.496, 23.427], [9.993, 0.18, 19.751], [10.074, 6.995, 21.837], [4.877, 8.746, 23.8], [5.544, 8.911, 16.056], [2.434, 5.246, 23.849], [3.42, 8.862, 19.816], [6.074, 1.749, 20.236], [8.833, 6.996, 23.428], [7.687, 8.752, 23.854], [0.754, 1.831, 20.237], [4.881, 3.295, 19.712], [5.711, 6.982, 18.036], [4.826, 6.997, 21.844], [10.129, 5.244, 23.793], [4.826, 3.496, 21.845], [2.106, 3.498, 22.032], [10.129, 8.742, 23.796], [0.844, 0.277, 18.28], [0.495, 8.696, 20.023], [5.922, 8.695, 20.178], [2.836, 8.587, 16.356], [9.704, 10.295, 16.458], [8.414, 7.298, 18.498], [7.355, 7.0, 22.044], [7.551, 1.686, 17.878], [7.324, 5.543, 18.518], [2.838, 6.793, 18.474], [9.509, 1.875, 16.87], [1.195, 4.588, 16.009], [7.578, 0.729, 15.995], [8.681, 10.2, 18.293], [6.128, 3.668, 14.933], [5.536, 6.446, 14.601], [0.292, 8.684, 17.139], [3.681, 5.149, 16.549], [9.651, 7.083, 16.378], [6.922, 5.308, 14.782], [10.412, 2.685, 13.981], [5.702, 2.957, 17.849], [3.637, 10.338, 12.218], [0.335, 6.165, 17.908], [6.144, 0.151, 18.239], [4.495, 3.102, 16.096], [6.194, 10.341, 14.702], [4.394, 7.173, 16.205], [1.982, 5.047, 17.652], [0.718, 3.431, 18.184], [2.964, 0.146, 15.816], [7.03, 8.842, 17.54], [8.173, 3.73, 18.26], [7.762, 5.735, 16.419], [3.287, 0.132, 18.047]]}, "structure_after_r2SCAN": {"cell_angstrom": [10.5, 10.5, 29.0], "elements": "Si O Si Si Si O O O O Si O O Si O O O O O Si O O Si O O Si Si O Si O Si O O O O Si O O Si O Si O O O Si Si O Si Si Si O Si O O O Si O O O O O O O O Si O O O O O Si O O Hf O Hf O O O O O O Hf O O O Hf Hf O Hf O O Hf Hf Hf O O Hf O Hf O O Hf Hf Hf O Hf O O O Hf O O Hf Hf Hf O O O O O O Hf O O Hf O O O O O O O O O O Hf O O Hf Hf O O O O O O O O O In Ta O O O O O In In In Ta O In In O O O", "tags": "0000100111000100000111001101100111011011100001101100001110011011110010002212121222122121222221112111211221222211221221211221112222211111121111111111111111111111111111", "positions_angstrom": [[8.664, 9.329, 6.139], [10.185, 8.838, 6.078], [7.684, 6.596, 5.992], [7.259, 2.282, 8.418], [8.889, 8.53, 11.073], [2.057, 10.131, 6.06], [5.978, 1.662, 7.625], [-0.087, 5.84, 12.035], [4.309, 7.656, 11.847], [2.818, 2.371, 8.989], [9.453, 3.037, 5.146], [3.985, 9.291, 7.536], [4.941, 5.082, 6.166], [10.245, 0.217, 9.303], [10.035, 4.465, 7.395], [1.264, 8.725, 8.124], [8.048, 9.364, 7.659], [1.68, 3.224, 8.192], [7.469, 8.053, 8.459], [2.523, 1.775, 10.463], [3.532, 7.358, 9.386], [2.351, 0.469, 11.398], [6.226, 5.941, 5.649], [8.746, 0.332, 5.529], [5.235, 4.419, 9.125], [3.846, 6.534, 10.758], [8.416, 2.32, 7.303], [9.148, 0.842, 10.36], [4.128, 3.257, 9.23], [5.539, 1.998, 6.079], [4.389, 0.881, 5.808], [8.046, 5.355, 13.274], [10.288, 8.26, 10.282], [7.819, 1.384, 9.629], [3.386, 0.126, 6.85], [2.529, 5.779, 11.314], [0.527, 4.919, 9.82], [2.026, 5.938, 6.013], [8.753, 10.122, 11.355], [4.752, 9.245, 11.717], [6.711, 3.707, 9.037], [6.88, 1.986, 5.156], [7.811, 8.13, 5.391], [4.512, 8.522, 8.837], [0.859, 4.606, 8.309], [9.761, 2.052, 11.242], [0.339, 2.316, 12.432], [1.22, 8.806, 6.503], [1.087, 5.045, 11.324], [5.013, 5.43, 10.394], [9.922, 4.499, 5.766], [8.8, 5.603, 5.37], [1.813, 5.718, 7.614], [5.887, 7.891, 8.318], [9.345, 6.37, 13.089], [1.241, 3.609, 12.043], [6.001, 9.55, 12.668], [4.932, 5.23, 7.769], [3.539, 5.602, 5.547], [1.88, 9.744, 10.461], [1.298, 0.987, 12.523], [0.9, 5.006, 5.249], [4.894, 9.5, 10.102], [0.665, 9.36, 9.481], [7.762, 8.037, 10.03], [8.765, 7.756, 12.464], [4.967, 3.49, 5.855], [1.839, 7.519, 5.76], [10.107, 6.55, 14.461], [8.409, 1.913, 5.732], [7.998, 6.759, 7.607], [3.024, 1.074, 8.093], [5.928, 4.961, 22.156], [7.04, 3.211, 21.865], [4.485, -0.277, 19.485], [9.761, 10.208, 21.668], [2.827, 3.614, 18.688], [7.371, 1.462, 23.679], [2.268, 2.052, 16.45], [4.562, 1.458, 23.631], [9.76, 3.204, 21.664], [3.264, 10.208, 23.254], [8.374, 5.053, 19.884], [1.792, 10.207, 21.862], [7.042, -0.287, 21.866], [1.75, 8.604, 18.007], [0.676, 1.458, 22.145], [5.487, 4.952, 19.837], [0.678, 8.458, 22.147], [2.12, 8.459, 23.677], [2.119, 1.461, 23.67], [8.516, 3.208, 23.252], [0.678, 4.957, 22.146], [9.491, 3.294, 19.504], [8.486, 1.505, 19.538], [4.309, 0.936, 14.995], [5.929, 8.462, 22.154], [8.166, 8.491, 15.764], [9.777, 6.533, 19.548], [0.441, 4.927, 20.065], [4.512, 10.211, 21.671], [4.283, 6.928, 19.556], [0.27, 2.395, 15.759], [8.515, 10.21, 23.254], [7.373, 4.959, 23.682], [1.875, 1.604, 18.503], [9.814, 1.459, 23.624], [4.562, 4.96, 23.63], [1.79, 6.708, 21.864], [5.926, 1.461, 22.155], [0.614, 0.311, 15.364], [3.304, 1.415, 19.856], [3.265, 6.707, 23.256], [3.262, 3.208, 23.254], [9.717, -0.11, 19.576], [9.759, 6.707, 21.664], [4.562, 8.458, 23.627], [5.279, 8.638, 15.856], [2.119, 4.958, 23.676], [3.139, 8.584, 19.63], [5.787, 1.473, 20.058], [8.518, 6.708, 23.255], [7.372, 8.464, 23.681], [0.468, 1.555, 20.068], [4.592, 3.021, 19.537], [5.414, 6.708, 17.86], [4.511, 6.709, 21.671], [9.814, 4.956, 23.62], [4.511, 3.208, 21.672], [1.791, 3.21, 21.859], [9.814, 8.454, 23.623], [0.571, 0.003, 18.121], [0.198, 8.412, 19.87], [5.631, 8.409, 20.008], [2.567, 8.32, 16.172], [9.415, 10.038, 16.292], [8.12, 7.014, 18.332], [7.04, 6.712, 21.871], [7.271, 1.414, 17.753], [7.03, 5.251, 18.349], [2.542, 6.527, 18.306], [9.247, 1.603, 16.754], [0.936, 4.342, 15.864], [7.338, 0.484, 15.885], [8.398, 9.919, 18.143], [5.92, 3.4, 14.743], [5.274, 6.148, 14.408], [-0.002, 8.422, 16.998], [3.425, 4.887, 16.4], [9.352, 6.811, 16.268], [6.692, 5.05, 14.566], [10.184, 2.561, 13.88], [5.411, 2.698, 17.686], [3.592, 10.318, 12.208], [0.053, 5.882, 17.766], [5.859, -0.137, 18.075], [4.246, 2.867, 15.898], [5.965, 10.145, 14.604], [4.131, 6.904, 15.99], [1.722, 4.782, 17.495], [0.44, 3.156, 18.014], [2.688, -0.106, 15.634], [6.738, 8.557, 17.373], [7.89, 3.45, 18.095], [7.46, 5.455, 16.244], [3.009, -0.14, 17.866]]}, "run_times": ["melt and quench of 2 cells with the learned potential PET-MAD, 64 runs (166 atoms): 2,047 to 6,101 s each on 4 vCPUs (AMD EPYC, Intel Xeon).", "r²SCAN relaxation, 128 runs (166 atoms): 127 to 1,337 s each on 16 vCPUs (AMD EPYC, Intel Xeon).", "HSE06 single point, 4 runs (166 atoms): 655 to 1,292 s each on 16 vCPUs (AMD EPYC, Intel Xeon)."]}